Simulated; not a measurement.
{"material": "amorphous Sb₄₉Ge₁₄Se₂₀Te₁₇", "family": "selector and phase-change alloys", "design": {"base": "Sb", "second": "Ge", "second_percent": 14, "third": "Se", "third_percent": 20, "fourth": "Te", "fourth_percent": 17}, "nominal_atomic_percent": {"Ge": 14.0, "Sb": 49.0, "Se": 20.0, "Te": 17.0}, "method": "One cell of this glass, which learned potentials quenched from the melt and DFT then relaxed. One cell's values scatter about the glass's. The melts were cooled under a load, which was chosen to bring six trial glasses near their measured densities. So fast a quench leaves more disorder than a real glass has, and the composition may really crystallise or unmix. The cells were relaxed in r²SCAN+rVV10 at one k-point, without spin, first by VASP and then more tightly by our DFT code, which moved this cell's atoms by up to 0.63 Å. The density, the neighbours, the spectrum and HSE06's levels are our DFT code's, of the cells as it left them. The moduli, the formation energy and any dielectric constant are VASP's, of the cells as VASP had left them. A cell counts as relaxed if no force is over 0.15 eV/Å. A learned potential proposes how the ions follow a strain or a field, and directions in which it slides are pinned. That can leave one cell's modulus a fifth too high. The moduli are Voigt's averages, an upper bound. Neighbours are counted within 0.4 Å of the sum of their covalent radii but not across four-membered rings, and their means are over the atoms. The mean bond length averages each kind of bond's median. The formation energy is from the elements' crystals and molecules, whose runs had their own cutoff and k-meshes, with no correction. The electrons' responses are plain r²SCAN's. The spectrum is our DFT code's, of independent electrons on a 2×2×2 mesh, with the empty bands raised by HSE06's shift. Tauc's line is fitted where α is 100,000 to 400,000 per cm. The index is at 1550 nm, from that spectrum alone. The index leaves out the defects' absorption, below the Tauc gap or under 0.25 eV in r²SCAN. A nearly gapless cell's index can be a fifth from the others'. In plain r²SCAN this cell's gap is 0.37 eV at Γ, but 0.25 eV on the spectrum's mesh, so a gap at Γ overstates its band gap.", "check_against_measurements": {"summary": "Against measurements on chalcogenide films and glasses, this method's mean error, and its root-mean-square error in a change, were: density 3% low and 4% (32 cases, and 1 with no value); Young's modulus 14% low and 20% (32 cases); index 7% high and 11% (18 cases); dielectric constant κ 4% high and 24% (8 cases, and 2 with no value); Tauc gap 22% low and 29% (27 cases). Over amorphous materials of all sorts, they were 1% high and 2% for 50 bond lengths, and 1% high and 13% for 53 coordination numbers. Between like materials the Tauc gap did no better than predicting no change. There were too few cases to judge dielectric constant κ. No formation energy or thermal conductivity was compared. The check didn't have our DFT code's relaxation, spectra and levels, so the errors with those are untested.", "properties": {"density": {"bar": "met", "least_change_taken_as_resolved": "10%"}, "Young's modulus": {"bar": "missed, with an error in a change of 20%, against a bar of 13% and 44% for predicting no change", "least_change_taken_as_resolved": "22%"}, "refractive index": {"bar": "missed, with an error in a change of 11%, against a bar of 3.5% and 22% for predicting no change", "least_change_taken_as_resolved": "13%"}, "mean bond length": {"bar": "missed, with an error in a change of 2.7% among films, against a bar of 2% and 22% for predicting no change", "least_change_taken_as_resolved": "4%"}, "mean coordination number": {"bar": "missed, with an error in a change of 13% (15% among films), against a bar of 10% and 69% for predicting no change", "least_change_taken_as_resolved": "17%"}}, "failed": {"Tauc gap, between like materials": "an error in a change of 29%, against a bar of 9% and 24% for predicting no change"}}, "atoms_in_the_cell": {"Ge": 14, "Sb": 50, "Se": 20, "Te": 17}, "density_g_per_cm3": 5.687, "youngs_modulus_gpa": null, "mean_coordination": 2.911, "mean_bond_length_angstrom": 2.752, "formation_energy_ev_per_atom": 0.001, "refractive_index": 4.907, "tauc_gap_ev": 0.591, "bulk_modulus_gpa": null, "shear_modulus_gpa": null, "hse06_gap_between_levels_at_gamma_ev": 0.559, "failures": ["It gave no response to a field. As VASP had left it, its gap in r²SCAN is under 0.25 eV, which is too narrow for a finite field."], "structure_from_the_learned_potential": {"cubic_cell_side_angstrom": 14.541, "positions_angstrom": {"Ge": [[9.365, 8.08, 1.668], [6.063, 4.902, 13.767], [13.042, 7.913, 5.913], [7.952, 7.957, 5.084], [10.633, 7.39, 8.733], [12.411, 14.184, 5.992], [6.89, 2.738, 4.637], [12.72, 14.225, 3.515], [1.579, 0.078, 10.662], [1.507, 4.83, 11.668], [10.324, 0.642, 6.808], [1.861, 14.247, 6.744], [2.757, 6.54, 4.499], [7.961, 11.295, 3.225]], "Sb": [[12.851, 11.755, 7.045], [4.022, 0.001, 14.222], [2.549, 2.554, 12.596], [4.043, 6.191, 0.428], [13.704, 0.892, 14.34], [12.209, 9.431, 13.362], [6.667, 5.885, 6.205], [3.475, 11.169, 8.518], [13.353, 7.729, 11.175], [12.937, 3.602, 5.282], [12.812, 2.728, 9.185], [2.333, 3.901, 0.563], [10.049, 11.144, 9.664], [7.586, 6.314, 8.922], [3.472, 13.093, 11.761], [4.075, 7.136, 6.762], [11.09, 1.877, 13.325], [5.546, 2.894, 12.005], [2.539, 10.107, 5.973], [7.478, 6.815, 12.547], [4.999, 14.335, 3.805], [4.534, 13.425, 7.109], [9.686, 9.439, 11.959], [12.338, 12.867, 14.509], [10.187, 13.722, 12.732], [5.059, 0.361, 9.567], [3.103, 4.506, 7.546], [8.233, 10.912, 13.94], [0.638, 12.148, 5.411], [9.516, 1.8, 1.211], [14.133, 1.516, 6.893], [6.178, 11.455, 11.966], [11.591, 10.005, 5.118], [7.032, 8.407, 0.375], [9.315, 9.542, 6.873], [13.87, 11.86, 2.782], [3.411, 7.763, 10.117], [1.727, 10.969, 12.825], [14.387, 5.344, 0.764], [13.536, 2.157, 2.728], [9.188, 3.814, 9.021], [0.945, 8.272, 3.294], [7.868, 14.039, 6.925], [3.456, 10.7, 1.714], [13.793, 1.046, 11.387], [1.484, 12.871, 1.137], [3.253, 3.084, 3.303], [12.053, 13.295, 10.561], [6.183, 8.973, 10.432], [9.839, 5.317, 13.344]], "Se": [[8.976, 11.781, 5.498], [12.013, 6.138, 7.104], [13.509, 11.732, 12.18], [3.946, 9.828, 13.836], [2.769, 1.75, 9.403], [13.438, 6.832, 3.797], [1.5, 4.584, 5.189], [11.276, 6.04, 10.723], [11.191, 7.207, 0.358], [1.343, 9.61, 10.677], [10.709, 0.998, 9.166], [13.864, 5.021, 12.781], [12.26, 9.226, 9.247], [2.669, 6.796, 12.459], [6.533, 9.338, 3.787], [0.885, 7.78, 0.741], [11.355, 3.463, 2.066], [9.519, 6.792, 3.677], [10.035, 10.31, 2.137], [7.7, 0.299, 4.412]], "Te": [[6.621, 0.523, 13.305], [7.992, 4.547, 0.972], [10.17, 2.973, 5.676], [5.669, 2.006, 2.088], [6.119, 10.078, 7.862], [5.513, 12.601, 1.363], [6.992, 2.233, 7.976], [2.021, 0.248, 3.228], [0.741, 5.199, 9.185], [5.065, 5.18, 9.865], [4.892, 5.602, 3.183], [0.842, 8.216, 7.185], [10.501, 13.79, 2.254], [7.828, 13.029, 10.232], [0.827, 12.891, 8.854], [8.551, 3.077, 11.653], [4.476, 2.077, 5.778]]}}, "structure_relaxed_by_dft": {"cubic_cell_side_angstrom": 14.688, "positions_angstrom": {"Ge": [[9.374, 8.2, 1.667], [6.197, 5.038, 13.832], [13.209, 7.799, 5.948], [8.02, 8.107, 5.087], [10.773, 7.573, 8.85], [12.601, 14.162, 6.168], [7.071, 2.809, 5.253], [12.894, 14.359, 3.646], [1.502, 14.648, 10.756], [1.637, 4.948, 11.734], [10.405, 0.338, 6.867], [1.732, 14.355, 6.676], [2.758, 6.587, 4.608], [7.971, 11.406, 3.155]], "Sb": [[13.11, 11.64, 6.963], [4.318, 0.343, 14.499], [2.64, 2.659, 12.673], [4.155, 6.259, 0.437], [13.731, 0.772, 14.369], [12.373, 9.533, 13.505], [6.738, 6.041, 6.245], [3.512, 11.209, 8.446], [13.428, 7.827, 11.291], [13.145, 3.34, 5.503], [12.28, 2.48, 9.505], [2.465, 3.958, 0.511], [10.108, 11.312, 9.869], [7.668, 6.484, 8.944], [3.623, 13.414, 11.947], [4.153, 7.212, 6.848], [11.135, 1.855, 13.555], [5.722, 3.083, 12.008], [2.638, 10.06, 5.931], [7.703, 6.93, 12.638], [5.071, 14.565, 3.915], [4.384, 13.552, 7.107], [9.822, 9.57, 12.142], [12.364, 12.9, 14.615], [10.244, 13.869, 12.876], [4.961, 0.185, 9.61], [3.244, 4.612, 7.72], [8.254, 11.046, 14.026], [0.748, 12.121, 5.363], [9.67, 1.765, 1.349], [14.095, 1.41, 7.407], [6.142, 11.496, 12.052], [11.898, 9.895, 4.965], [7.088, 8.533, 0.27], [9.55, 9.675, 6.705], [14.105, 12.065, 2.753], [3.316, 8.083, 10.246], [1.866, 11.25, 12.978], [14.625, 5.321, 0.686], [13.703, 2.131, 2.852], [9.281, 3.994, 8.881], [0.852, 8.222, 3.331], [7.977, 13.863, 6.774], [3.503, 11.123, 1.717], [14.222, 1.574, 11.593], [1.479, 13.308, 1.157], [3.266, 3.163, 3.391], [12.06, 13.35, 10.685], [6.138, 9.059, 10.474], [9.951, 5.399, 13.609]], "Se": [[9.262, 11.922, 5.338], [12.115, 6.179, 7.271], [13.529, 11.727, 12.304], [3.863, 9.959, 14.09], [2.745, 1.654, 9.546], [13.614, 6.63, 3.851], [1.568, 4.646, 5.387], [11.348, 6.228, 10.89], [11.208, 7.258, 0.449], [1.357, 9.844, 10.903], [10.428, 0.659, 9.286], [14.119, 5.123, 12.843], [12.392, 9.392, 9.391], [2.727, 6.941, 12.561], [6.554, 9.506, 3.832], [0.882, 7.766, 0.783], [11.488, 3.434, 2.219], [9.442, 6.839, 3.618], [10.068, 10.415, 2.18], [7.706, 0.357, 4.437]], "Te": [[6.83, 0.806, 13.406], [8.051, 4.489, 0.917], [10.384, 2.65, 5.673], [5.59, 2.032, 2.078], [6.225, 10.192, 7.906], [5.635, 12.873, 1.23], [7.192, 2.288, 7.953], [1.969, 0.342, 3.383], [0.887, 5.352, 9.26], [5.165, 5.456, 9.98], [4.904, 5.659, 3.202], [0.828, 8.275, 7.218], [10.679, 13.891, 2.326], [7.767, 13.089, 10.379], [0.852, 12.931, 8.895], [8.711, 3.254, 11.525], [4.499, 2.054, 5.845]]}}, "structure_as_vasp_had_left_it": {"cubic_cell_side_angstrom": 14.681, "positions_angstrom": {"Ge": [[9.367, 8.207, 1.684], [6.208, 5.044, 13.773], [13.201, 7.796, 5.936], [8.01, 8.109, 5.114], [10.799, 7.612, 8.861], [12.616, 14.158, 6.182], [7.032, 2.824, 5.266], [12.858, 14.349, 3.643], [1.641, 14.631, 10.738], [1.623, 4.907, 11.707], [10.423, 0.351, 6.899], [1.687, 14.322, 6.628], [2.742, 6.607, 4.595], [7.927, 11.416, 3.18]], "Sb": [[13.113, 11.613, 6.966], [4.308, 0.287, 14.443], [2.668, 2.634, 12.629], [4.153, 6.263, 0.392], [13.813, 0.943, 14.336], [12.401, 9.535, 13.605], [6.718, 6.034, 6.252], [3.482, 11.215, 8.442], [13.458, 7.834, 11.353], [13.133, 3.38, 5.501], [12.298, 2.573, 9.584], [2.485, 3.939, 0.468], [9.999, 11.207, 9.891], [7.68, 6.458, 8.956], [3.74, 13.321, 11.94], [4.134, 7.223, 6.85], [11.147, 1.876, 13.454], [5.743, 3.049, 11.962], [2.633, 10.062, 5.922], [7.734, 6.972, 12.622], [5.066, 14.572, 3.903], [4.348, 13.543, 7.048], [9.847, 9.546, 12.243], [12.412, 13.067, 14.662], [10.275, 13.842, 12.839], [4.99, 0.227, 9.532], [3.199, 4.607, 7.678], [8.222, 11.056, 14.079], [0.721, 12.097, 5.297], [9.664, 1.797, 1.266], [14.105, 1.442, 7.414], [6.175, 11.438, 12.007], [11.857, 9.886, 4.979], [7.063, 8.516, 0.307], [9.507, 9.701, 6.761], [14.031, 12.053, 2.657], [3.283, 8.102, 10.245], [1.854, 11.295, 13.017], [14.609, 5.255, 0.667], [13.676, 2.129, 2.846], [9.298, 3.942, 8.884], [0.833, 8.226, 3.282], [7.978, 13.882, 6.788], [3.505, 11.131, 1.762], [13.986, 1.004, 11.441], [1.494, 13.293, 1.131], [3.244, 3.163, 3.347], [12.111, 13.274, 10.646], [6.139, 9.002, 10.405], [9.979, 5.422, 13.6]], "Se": [[9.259, 11.939, 5.339], [12.119, 6.177, 7.276], [13.571, 11.798, 12.432], [3.848, 9.964, 14.119], [2.797, 1.69, 9.505], [13.6, 6.623, 3.838], [1.54, 4.67, 5.395], [11.345, 6.257, 10.903], [11.229, 7.27, 0.488], [1.33, 9.866, 10.948], [10.476, 0.669, 9.32], [14.098, 5.034, 12.813], [12.434, 9.392, 9.449], [2.678, 6.93, 12.545], [6.534, 9.496, 3.843], [0.848, 7.72, 0.74], [11.457, 3.44, 2.23], [9.464, 6.863, 3.645], [10.023, 10.451, 2.148], [7.7, 0.386, 4.441]], "Te": [[6.867, 0.8, 13.439], [8.049, 4.523, 0.908], [10.378, 2.673, 5.707], [5.569, 2.048, 2.055], [6.223, 10.201, 7.862], [5.663, 12.874, 1.253], [7.158, 2.252, 7.98], [1.954, 0.334, 3.371], [0.839, 5.327, 9.244], [5.156, 5.448, 9.99], [4.88, 5.664, 3.184], [0.816, 8.284, 7.221], [10.611, 13.923, 2.36], [7.81, 13.077, 10.381], [0.89, 12.916, 8.883], [8.748, 3.268, 11.559], [4.46, 2.066, 5.832]]}}, "notes_on_the_results": {"why_null": "Values of youngs_modulus_gpa, bulk_modulus_gpa and shear_modulus_gpa that aren't known to be sound are left out."}, "run_times": ["melt and quench on a learned NEP in LAMMPS, and an anneal on PET-MAD-S 1.6, 6 runs (99 to 101 atoms): 1,098 to 1,728 s each on 4 vCPUs (AMD EPYC).", "r²SCAN+rVV10 relaxation in our DFT code, 6 runs (99 to 101 atoms): 233 to 567 s each on 8 vCPUs (Intel Xeon).", "r²SCAN optical spectrum and HSE06 levels in our DFT code, 6 runs (99 to 101 atoms): 121 to 156 s each on 16 vCPUs (AMD EPYC)."]}